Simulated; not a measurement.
{"formula": "KBr7", "space_group": "Cmcm", "property": "effective masses", "method": {"name": "r²SCAN+rVV10 without spin–orbit coupling or phonons, as the bare bands' conductivity masses, averaged over each edge's carriers at 300 K", "program": "The DFT code and BoltzTraP2 26.3.1"}, "notes": ["The layers lie in the ab plane.", "A carrier's mass is the harmonic mean over directions.", "The distance to the next band is the least at one k-point, among the states within 0.1 eV of the edge.", "Spin–orbit coupling splits a degenerate valence top, and can make the holes' density-of-states mass lighter.", "Values are capped at 50 mₑ. A heavier mass is only rough, and the interpolation's noise can make it far too light.", "Coordinates of k are in the reciprocal axes of the conventional cell.", "The remaining notes are on the crystal's structure and ground state.", "The gap of a halide in r²SCAN+rVV10 is typically 25 to 35% too narrow, by our tests."], "caution": "Some of these results are doubtful; see the notes after them.", "values": {"electron_mass_mₑ": 7.5, "electron_masses_by_direction_mₑ": {"along a": 3.9, "along b": 9.4, "along c": 28}, "electron_mass_within_layers_mₑ": 5.5, "electron_density_of_states_mass_mₑ": 8.8, "effective_density_of_conduction_states_at_300_K_per_cm3": 6.5e+20, "conduction_bottom_at": "zone-boundary point k = (0, 0, 0.5)", "distance_to_the_next_conduction_band_eV": 0.0, "hole_mass_mₑ": 1.1, "hole_masses_by_direction_mₑ": {"along a": 0.69, "along b": 0.72, "along c": "over 50"}, "hole_mass_within_layers_mₑ": 0.71, "hole_density_of_states_mass_mₑ": 2.0, "effective_density_of_valence_states_at_300_K_per_cm3": 6.9e+19, "valence_top_at": "zone-boundary point k = (0, 1, 0)", "distance_to_the_next_valence_band_eV": 0.0}, "structure": {"cell": {"a": 6.211, "b": 8.39, "c": 21.206}, "sites": [["K", "4c", 0, 0.1807, 0.25], ["Br", "4c", 0, 0.567, 0.25], ["Br", "8f", 0, -0.0614, 0.6004], ["Br", "8f", 0, 0.177, 0.6629], ["Br", "8f", 0, 0.3635, 0.4948]], "relaxed_in": "r²SCAN+rVV10", "starting_structure": "a calculated one from the Open Quantum Materials Database"}, "ground_state": {"method": "r²SCAN+rVV10", "program": "dft", "energy_above_hull_meV_per_atom": 57, "magnetic_order": "none"}, "notes_on_the_results": {"notes": ["The conduction band comes within 0.02 eV of its bottom at the zone-boundary point k = (0, 1, 0) too.", "Two bands meet at the conduction bottom, to within 5 meV.", "Holes, whose edge lies at the zone-boundary point k = (0, 1, 0): 0.69 mₑ along a, 0.72 along b and 8100 along c, with a harmonic mean of 1.06. Within the layers the mass runs from 0.69 mₑ along a to 0.72 along b, with a harmonic mean of 0.71. Their density-of-states mass, with all bands and valleys, is 1.96 mₑ. Two bands meet at the edge, to within 5 meV.", "With spin–orbit coupling the conduction bottom is at Γ, so the electrons' masses may differ from these.", "The gap of these bands, 1.26 eV, is well under HSE06's with spin–orbit coupling, 2.11, so their edges may be other states than the real ones, or have other shapes.", "The remaining notes are on the crystal's structure and ground state.", "The crystal's relaxation moved far from the starting structure."], "on_the_method": {"known_error": "We have no test on bands as narrow as its electrons', whose masses depend strongly on the functional, and whose real carriers often hop as small polarons."}}, "run_times": {"this_property": ["r²SCAN+rVV10 single point with band energies, 5 runs (16 atoms, 24 k-points): from 9 s (bands at 32 k-points) to 25 s (bands at 124 k-points) on 16 vCPUs, summing to 83 s.", "r²SCAN+rVV10 single point with band energies (16 atoms, 24 k-points, bands at 1 k-point): 16 s on 4 vCPUs (Intel Xeon).", "BoltzTraP2, band interpolation and Boltzmann transport (16 atoms, 8 bands, 216 irreducible k-points): 3 s on 4 vCPUs (AMD EPYC).", "Together these used 23 vCPU-minutes."]}}